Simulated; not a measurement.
{"formula": "ScCrRu4Ga2", "space_group": "P4/mmm", "property": "Bader charges", "method": {"name": "r²SCAN, with Bader's analysis of the density", "program": "our DFT code", "known_error": "In our tests on over 100 crystals, our DFT code's and VASP's mean charges of an element differed by 0.01 e in the median, and by about 0.3 e at most, in perchlorates, where our DFT code's match a calculation with all the electrons."}, "notes": ["Sites are numbered by element in the order of the structure's list, and are given only where an element's atoms differ by 0.05 e or more.", "A Bader charge is not an oxidation state: in a salt it's usually smaller, and in an alloy it also counts how the atoms share the space.", "Our own script averages the atoms' charges, and gives any maximum of the density on a bond between two like atoms of a non-metal or metalloid to those atoms.", "Electrons between the atoms, as in an electride, count as an atom's unless the density has a maximum there.", "The remaining notes are on the crystal's structure and ground state.", "r²SCAN puts the magnetic metals Cr, Fe and Co too low in energy beside many of their compounds, so one that has been made can seem unstable, most of all where that element is among its competing phases."], "values": {"mean_charges_e": {"Sc": 1.51, "Cr": 0.88, "Ru": -0.75, "Ga": 0.3}, "charges_of_unlike_sites_e": {"Ga1": 0.45, "Ga2": 0.14}, "mean_basin_volumes_Å3": {"Sc": 9.1, "Cr": 9.7, "Ru": 17.2, "Ga": 11.9}}, "structure": {"cell": {"a": 4.259, "c": 6.141}, "sites": [["Sc", "1a", 0, 0, 0], ["Cr", "1d", 0.5, 0.5, 0.5], ["Ru", "4i", 0, 0.5, 0.2669], ["Ga", "1b", 0, 0, 0.5], ["Ga", "1c", 0.5, 0.5, 0]], "relaxed_in": "r²SCAN", "starting_structure": "a calculated one from the Open Quantum Materials Database"}, "ground_state": {"method": "r²SCAN", "program": "our DFT code", "energy_above_hull_meV_per_atom": 23, "magnetic_order": "none"}, "run_times": {"this_property": ["Our DFT code, r²SCAN single point with Bader charges (8 atoms, 768 k-points): 27 s on 4 vCPUs (AMD EPYC)."]}}